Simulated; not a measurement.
{"formula": "BeSiN2", "space_group": "I-42d", "property": "piezoelectric response", "method": {"name": "r²SCAN, from the Berry phases and stresses of strained cells, the Born charges and the vibrations at Γ, at 0 K", "program": "dft", "known_error": "In our tests of r²SCAN on three crystals like wurtzite, d₃₃ was 2 to 20% from the measured one, and a soft crystal's coefficients, or those whose electrons' and atoms' parts largely cancel, can be much further off."}, "notes": ["The coefficients are the independent ones of one domain, in Voigt's notation, with x along a and y in the plane of a and b. e is for a held strain, and d for a free crystal.", "The remaining notes are on the crystal's structure and ground state.", "The gap in r²SCAN is typically 20 to 30% too narrow, by our tests."], "caution": "Some of these results are doubtful; see the notes after them.", "values": {"largest_longitudinal_e_C_per_m2": 0.11, "largest_longitudinal_d_pC_per_N": 0.2, "largest_shear_d_pC_per_N": 0.4, "size_of_hydrostatic_d_pC_per_N": 0.0, "largest_longitudinal_g_mV_m_per_N": 3.0, "largest_thickness_coupling_k2_percent": 0.0, "largest_shear_thickness_coupling_k2_percent": 0.1, "largest_clamped_film_e31f_C_per_m2": 0.11, "largest_harvesting_figure_GPa": 0.2, "e_C_per_m2": {"e14": -0.11, "e36": -0.08}, "d_pC_per_N": {"d14": -0.4, "d36": -0.3}, "elastic_constants_GPa": {"C11": 389, "C12": 150, "C13": 162, "C33": 427, "C44": 256, "C66": 243}}, "structure": {"cell": {"a": 4.051, "c": 8.116}, "sites": [["Be", "4a", 0, 0, 0], ["Si", "4b", 0, 0, 0.5], ["N", "8d", 0.2558, 0.25, 0.125]], "relaxed_in": "r²SCAN", "starting_structure": "a calculated one from the Alexandria database"}, "ground_state": {"method": "r²SCAN", "program": "dft", "energy_above_hull_meV_per_atom": 0, "magnetic_order": "none"}, "notes_on_the_results": {"notes": ["The longitudinal e is largest in size along (x, y, z) = (0.58, 0.58, 0.58), at −0.11 C/m². Of that, −0.94 comes from the electrons with the atoms held, and +0.83 from the atoms' shifts, to which the vibration at 769 cm⁻¹ (56% N and 42% Si, by kinetic energy) gives +0.42.", "A plate's most nearly longitudinal thickness vibration has a coupling k² of under 0.1%, however the plate is cut. A shear thickness vibration's k² is up to 0.1%, with the normal along the lattice's [110]. Its motion is along (x, y, z) = (0.00, 0.00, 1.00), with an e of 0.11 C/m² in size and a stiffness at zero field of 256 GPa. The static permittivity along that normal is 8.2.", "In a film that its substrate holds in the plane, the transverse coefficient e₃₁,f, which is the charge on its faces for a stretch in the plane, is up to 0.11 C/m² in size, with the film's normal along a. With that normal, e₃₁,f is −0.11 C/m² for a stretch along (x, y, z) = (0.00, 0.71, 0.71), against +0.11 for one across that. Of the −0.11, −0.81 comes from the electrons with the atoms held, and +0.70 from the atoms' shifts, to which the vibration at 769 cm⁻¹ (56% N and 42% Si, by kinetic energy) gives +0.55. The harvesting figure e₃₁,f²/ε is up to 0.2 GPa, with the normal along a, where the film's relative permittivity is 8.2.", "In size, the largest longitudinal d is 0.2 pC/N, along (x, y, z) = (0.58, 0.58, 0.58). The largest voltage coefficient g of a plate with electrodes on its faces, which is d over the free crystal's permittivity, both along its normal, is 3.0 mV m/N, along (x, y, z) = (0.58, 0.58, 0.57). The largest shear coefficient of any cut is 0.4 pC/N in size, with the field along a, and the shear in the plane normal to the field. The crystal isn't polar, so an equal pressure on all sides gives no polarisation.", "The electrons' and the atoms' parts largely cancel, so e and the figures that follow from it are rough."]}, "run_times": {"this_property": ["r²SCAN DFPT Γ-point phonons, permittivity and Born charges with their ground state (8 atoms, 128 k-points, further k-points of its own for the field's response): 17 s on 4 vCPUs (AMD EPYC).", "r²SCAN single point with Berry-phase polarisation, 5 runs (8 atoms, 6×6×6 k-mesh): 6 to 10 s each on 4 vCPUs (AMD EPYC), summing to 40 s.", "Together these used 3.8 vCPU-minutes."]}}